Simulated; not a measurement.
{"material": "CoGa₃ on GaAs(001)", "family": "metallic compounds on III–V and II–VI semiconductors", "design": {"semiconductor": "GaAs", "face": "(001)", "contact": "CoGa3"}, "name": "CoGa₃ on GaAs(001)", "semiconductor": "GaAs", "semiconductor_face": "(001)", "contact": "CoGa3", "contact_structure": "relaxed from COD 1536084", "contact_space_group": "P4_2/mnm", "spin": "none, so any magnetic order is left out", "terminating_element": null, "segregated_element": null, "method": "Periodic cells of alternating semiconductor and contact, each with two interfaces and its own orientation of the contact, which takes the strain. The learned potential PET-MAD chose each cell's endings and arrangement. Our DFT code then relaxed all but the semiconductor's middle in r²SCAN (PAW, 480 eV). A barrier joins r²SCAN's Fermi level to the bulk's HSE06 band edges through the electrostatic potential in that middle, with spin–orbit coupling in the valence edge. It and the interface energy are means of the cell's two interfaces. The interface energy is against the bulk semiconductor and the strained contact, whose strain energy is the learned potential's, at the chemical potentials given, which are in the middle of any range that is left free, and against the pure element for any added atoms. That with no reservoir has each cell at the potentials that favour it least, of those that the two crystals allow. A relaxation has settled once its forces are under 0.12 eV/Å and the next step promises under 0.03 eV, or once they are under 0.35 eV/Å and two steps have gained under 0.03 eV.", "check_against_measurements": {"summary": "This method failed its comparison with measurements on such contacts. Against 47 published barriers of cleanly laid contacts on III–V crystals, nearly all pure metals and two on an antimony-covered face, it was 0.30 eV off (root mean square), and 0.19 eV too low on average. The difference between two contacts on one crystal was 0.22 eV off, which is worse than the 0.17 eV of predicting none, though the difference between two semiconductors under one metal did beat that. These compounds, the ordered alloys and interface energies are unchecked. So these values are this method's, and aren't known to be a real contact's.", "properties": {}}, "notes": ["arsenic's chemical potential is against its layers as r²SCAN relaxed them, which lie much further apart than in grey arsenic", "every interface is clean and at 0 K; the search lets the outer 3 to 4 Å of each crystal mix, which for a reactive metal can take up most or all of the contact, as that may be only 11 Å thick", "the search is short and can miss the lowest arrangement, and the barriers have no image lowering or band bending", "the k-mesh is shifted to leave out the zone's centre, so states at a band's very edge aren't sampled; a negative barrier means that the Fermi level lies in the band, and its size is rough", "VASP supplied the band edges' small steps from the k-mesh to the true extrema, and the spin–orbit shift"], "electron_barrier_eV": 0.49, "hole_barrier_eV": 0.74, "hse06_band_gap_eV": 1.23, "interface_energy_J_per_m2": 0.95, "interface_energy_with_no_reservoir_J_per_m2": 0.97, "values_are": "means over the cells", "cells_without_a_result": 0, "barrier_standard_error_eV": 0.1, "barrier_standard_error_is": "from the 0.14 eV by which such a contact's cells usually scatter", "chemical_potentials_against_the_elements_eV": {"Ga": -0.13, "As": -0.78, "Co": -0.39}, "cells": [{"contact_face": "(100)", "contact_strains_percent": [2.6, -1.0], "area_angstrom2": 80.4, "formula": "As35Co24Ga108", "electron_barrier_eV": 0.5, "hole_barrier_eV": 0.73, "interface_energy_J_per_m2": 0.9, "k_mesh": [4, 4, 1], "largest_force_eV_per_angstrom": 0.064, "relaxation_settled": true, "thickest_mixed_layer_angstrom": 0.0, "contact_atoms": 92, "contact_atoms_over_3.6_angstrom_from_the_semiconductors": 70, "structure_from_the_learned_potential": {"lattice_angstrom": [[4.01, 8.019, 0.0], [-8.019, 4.01, 0.0], [1.985, 3.582, 39.292]], "species": ["Ga", "Ga", "Ga", "Ga", "Co", "Co", "Ga", "Ga", "Ga", "Ga", "Co", "Co", "Ga", "Ga", "Ga", "Ga", "Ga", "Co", "Ga", "Ga", "Ga", "Co", "Ga", "Ga", "Ga", "Ga", "Ga", "As", "As", "As", "As", "As", "Ga", "Ga", "Ga", "Ga", "Ga", "As", "As", "As", "As", "As", "Ga", "Ga", "Ga", "Ga", "Ga", "As", "As", "As", "As", "As", "Ga", "Ga", "Ga", "Ga", "Ga", "As", "As", "As", "As", "As", "Ga", "Ga", "Ga", "Ga", "Ga", "As", "As", "As", "As", "As", "Ga", "Ga", "Ga", "Ga", "Ga", "As", "As", "As", "As", "As", "Ga", "Ga", "Ga", "Ga", "Ga", "As", "As", "As", "As", "As", "Ga", "Ga", "Ga", "Ga", "Ga", "Co", "Ga", "Ga", "Co", "Ga", "Ga", "Ga", "Ga", "Ga", "Ga", "Co", "Co", "Ga", "Ga", "Ga", "Ga", "Co", "Co", "Ga", "Ga", "Ga", "Ga", "Co", "Co", "Ga", "Ga", "Ga", "Ga", "Ga", "Ga", "Ga", "Ga", "Ga", "Ga", "Ga", "Ga", "Co", "Co", "Co", "Co", "Ga", "Ga", "Ga", "Ga", "Ga", "Ga", "Ga", "Ga", "Ga", "Ga", "Ga", "Ga", "Co", "Co", "Co", "Co", "Ga", "Ga", "Ga", "Ga", "Ga", "Ga", "Ga", "Ga", "Ga", "Ga", "Ga", "Ga", "Co", "Co"], "cartesian_positions_angstrom": [[-3.413, 10.463, -14.468], [-0.39, 1.414, -14.456], [-2.371, 7.386, -14.391], [-1.418, 4.452, -14.394], [-6.085, 4.553, -14.447], [-0.076, 6.498, -14.43], [-3.112, 2.202, -13.659], [1.995, 7.137, -13.57], [-4.062, 5.3, -13.537], [-5.1, 8.181, -13.491], [-3.962, 11.909, -12.689], [-1.95, 5.922, -12.497], [-5.695, 3.11, -12.394], [-6.734, 5.983, -12.393], [-0.542, 7.925, -12.374], [0.348, 5.015, -12.358], [-1.638, 0.958, -11.603], [-3.793, 1.983, -11.524], [-4.433, 10.044, -11.417], [-2.743, 4.021, -11.472], [-3.543, 7.142, -11.332], [-5.717, 8.022, -11.236], [-1.252, 6.054, -10.104], [-5.865, 5.978, -9.964], [1.285, 5.956, -9.897], [-1.353, 9.999, -9.822], [-2.636, 1.993, -9.494], [-2.008, 7.979, -8.611], [-5.988, 4.002, -8.563], [1.955, 3.98, -8.564], [-1.991, 4.111, -8.519], [2.014, 7.906, -8.477], [-4.003, 8.03, -7.158], [-4.008, 4.088, -7.075], [-0.033, 7.995, -7.069], [-7.994, 3.983, -7.096], [-0.037, 3.964, -7.072], [-4.011, 2.022, -5.698], [-4.014, 6.067, -5.672], [-3.996, 10.003, -5.693], [-0.001, 1.97, -5.677], [-0.003, 5.986, -5.671], [2.005, 6.015, -4.253], [-2.005, 2.005, -4.253], [-2.005, 6.015, -4.253], [-2.005, 10.024, -4.253], [-6.015, 6.015, -4.253], [2.005, 8.019, -2.835], [-2.005, 4.01, -2.835], [-2.005, 8.019, -2.835], [-6.015, 4.01, -2.835], [2.005, 4.01, -2.835], [-4.01, 8.019, -1.418], [4.01, 8.019, -1.418], [0.0, 4.01, -1.418], [0.0, 8.019, -1.418], [-4.01, 4.01, -1.418], [-4.01, 10.024, 0.0], [0.0, 2.005, 0.0], [0.0, 6.015, 0.0], [-4.01, 2.005, 0.0], [-4.01, 6.015, 0.0], [-2.005, 6.015, 1.418], [-2.005, 10.024, 1.418], [-6.015, 6.015, 1.418], [2.005, 6.015, 1.418], [-2.005, 2.005, 1.418], [-2.005, 8.019, 2.835], [-6.015, 4.01, 2.835], [2.005, 4.01, 2.835], [2.005, 8.019, 2.835], [-2.005, 4.01, 2.835], [0.0, 4.01, 4.253], [0.0, 8.019, 4.253], [-4.01, 4.01, 4.253], [-4.01, 8.019, 4.253], [0.0, 0.0, 4.253], [-0.047, 6.01, 5.67], [-3.984, 2.005, 5.675], [-4.045, 6.004, 5.685], [-3.951, 10.037, 5.675], [0.004, 2.003, 5.687], [2.01, 6.024, 6.985], [-1.989, 2.045, 7.103], [-6.04, 5.976, 7.133], [-1.933, 10.019, 7.134], [-2.063, 5.989, 7.123], [-6.004, 8.042, 8.454], [1.965, 8.007, 8.46], [-2.074, 8.03, 8.544], [-2.095, 3.98, 8.592], [-5.921, 4.011, 8.656], [-4.035, 11.283, 9.596], [0.05, 4.718, 9.632], [-0.033, 7.462, 9.754], [-4.151, 8.454, 9.976], [-4.032, 4.656, 10.323], [-6.246, 4.125, 11.282], [-2.602, 6.604, 11.363], [-0.42, 1.135, 11.43], [-0.252, 6.017, 11.524], [-1.588, 4.011, 11.538], [-3.349, 10.112, 11.687], [-5.524, 6.199, 12.235], [-4.389, 2.798, 12.288], [0.687, 8.074, 12.312], [1.659, 4.963, 12.368], [-4.083, 8.089, 12.518], [-2.072, 2.083, 12.691], [-1.915, 8.629, 13.408], [-6.87, 3.969, 13.541], [-0.005, 2.81, 13.615], [-0.966, 5.83, 13.646], [-5.936, 7.51, 14.443], [0.025, 9.493, 14.433], [-3.67, 6.606, 14.403], [-4.564, 9.56, 14.391], [2.363, 8.582, 14.431], [-2.668, 3.554, 14.462], [-1.997, 5.478, 15.681], [-3.95, 11.482, 15.614], [-6.545, 5.564, 15.665], [-0.594, 7.582, 15.682], [0.41, 4.658, 15.665], [-1.633, 10.673, 15.593], [-4.999, 7.819, 16.565], [-3.043, 1.774, 16.566], [-4.036, 4.776, 16.613], [1.983, 6.793, 16.544], [-2.429, 6.933, 17.53], [-0.416, 0.923, 17.483], [-3.455, 10.06, 17.504], [-1.445, 4.023, 17.51], [-6.095, 4.102, 17.539], [-0.07, 6.106, 17.54], [-4.087, 8.124, 18.7], [-2.078, 2.087, 18.687], [-5.481, 6.06, 18.707], [0.554, 8.048, 18.713], [1.593, 4.924, 18.714], [-4.432, 2.902, 18.705], [-0.022, 2.784, 19.642], [-2.025, 8.799, 19.644], [-7.046, 3.797, 19.647], [-1.032, 5.785, 19.644], [-3.643, 6.656, 20.583], [2.384, 8.678, 20.583], [-4.59, 9.544, 20.583], [-2.598, 3.521, 20.581], [-5.982, 7.475, 20.602], [0.034, 9.493, 20.596], [-1.98, 5.468, 21.752], [-3.972, 11.496, 21.76], [-6.602, 5.537, 21.809], [-0.593, 7.545, 21.757], [0.363, 4.639, 21.777], [-1.626, 10.674, 21.786], [-5.042, 7.809, 22.722], [-3.051, 1.761, 22.737], [-4.022, 4.784, 22.745], [1.976, 6.799, 22.682], [-2.449, 6.974, 23.611], [-0.443, 0.869, 23.67], [-3.489, 10.063, 23.655], [-1.477, 4.005, 23.633], [-6.084, 4.078, 23.681], [-0.08, 6.131, 23.613]]}, "structure_relaxed_in_r2scan": {"lattice_angstrom": [[4.01, 8.019, 0.0], [-8.019, 4.01, 0.0], [1.969, 3.529, 39.301]], "species": ["Ga", "Ga", "Ga", "Ga", "Co", "Co", "Ga", "Ga", "Ga", "Ga", "Co", "Co", "Ga", "Ga", "Ga", "Ga", "Ga", "Co", "Ga", "Ga", "Ga", "Co", "Ga", "Ga", "Ga", "Ga", "Ga", "As", "As", "As", "As", "As", "Ga", "Ga", "Ga", "Ga", "Ga", "As", "As", "As", "As", "As", "Ga", "Ga", "Ga", "Ga", "Ga", "As", "As", "As", "As", "As", "Ga", "Ga", "Ga", "Ga", "Ga", "As", "As", "As", "As", "As", "Ga", "Ga", "Ga", "Ga", "Ga", "As", "As", "As", "As", "As", "Ga", "Ga", "Ga", "Ga", "Ga", "As", "As", "As", "As", "As", "Ga", "Ga", "Ga", "Ga", "Ga", "As", "As", "As", "As", "As", "Ga", "Ga", "Ga", "Ga", "Ga", "Co", "Ga", "Ga", "Co", "Ga", "Ga", "Ga", "Ga", "Ga", "Ga", "Co", "Co", "Ga", "Ga", "Ga", "Ga", "Co", "Co", "Ga", "Ga", "Ga", "Ga", "Co", "Co", "Ga", "Ga", "Ga", "Ga", "Ga", "Ga", "Ga", "Ga", "Ga", "Ga", "Ga", "Ga", "Co", "Co", "Co", "Co", "Ga", "Ga", "Ga", "Ga", "Ga", "Ga", "Ga", "Ga", "Ga", "Ga", "Ga", "Ga", "Co", "Co", "Co", "Co", "Ga", "Ga", "Ga", "Ga", "Ga", "Ga", "Ga", "Ga", "Ga", "Ga", "Ga", "Ga", "Co", "Co"], "cartesian_positions_angstrom": [[-3.409, 10.528, -14.451], [-0.408, 1.466, -14.453], [-2.339, 7.444, -14.36], [-1.419, 4.461, -14.373], [-6.092, 4.624, -14.445], [-0.064, 6.516, -14.394], [-3.199, 2.152, -13.681], [2.005, 7.123, -13.447], [-4.067, 5.386, -13.56], [-5.039, 8.328, -13.456], [-3.96, 11.969, -12.689], [-1.962, 5.936, -12.479], [-5.66, 3.209, -12.441], [-6.834, 6.088, -12.376], [-0.511, 7.933, -12.332], [0.329, 4.917, -12.384], [-1.612, 1.051, -11.61], [-3.82, 2.014, -11.515], [-4.12, 10.078, -11.223], [-2.809, 4.043, -11.504], [-3.524, 7.219, -11.329], [-5.701, 8.059, -11.225], [-1.268, 6.027, -10.074], [-5.912, 5.985, -9.98], [1.291, 5.93, -9.933], [-1.689, 9.929, -10.013], [-2.767, 1.967, -9.479], [-1.969, 7.949, -8.541], [-5.983, 3.975, -8.576], [1.981, 3.977, -8.53], [-1.997, 4.065, -8.497], [1.986, 7.889, -8.483], [-3.985, 8.025, -7.152], [-4.027, 4.09, -7.085], [-0.024, 7.971, -7.036], [-7.985, 3.987, -7.121], [-0.03, 3.945, -7.071], [-4.01, 2.026, -5.687], [-4.018, 6.062, -5.658], [-3.996, 10.01, -5.69], [-0.001, 1.958, -5.666], [0.004, 5.962, -5.645], [2.005, 6.015, -4.253], [-2.005, 2.005, -4.253], [-2.005, 6.015, -4.253], [-2.005, 10.024, -4.253], [-6.015, 6.015, -4.253], [2.005, 8.019, -2.835], [-2.005, 4.01, -2.835], [-2.005, 8.019, -2.835], [-6.015, 4.01, -2.835], [2.005, 4.01, -2.835], [-4.01, 8.019, -1.418], [4.01, 8.019, -1.418], [0.0, 4.01, -1.418], [0.0, 8.019, -1.418], [-4.01, 4.01, -1.418], [-4.01, 10.024, 0.0], [0.0, 2.005, 0.0], [0.0, 6.015, 0.0], [-4.01, 2.005, 0.0], [-4.01, 6.015, 0.0], [-2.005, 6.015, 1.418], [-2.005, 10.024, 1.418], [-6.015, 6.015, 1.418], [2.005, 6.015, 1.418], [-2.005, 2.005, 1.418], [-2.005, 8.019, 2.835], [-6.015, 4.01, 2.835], [2.005, 4.01, 2.835], [2.005, 8.019, 2.835], [-2.005, 4.01, 2.835], [0.0, 4.01, 4.253], [0.0, 8.019, 4.253], [-4.01, 4.01, 4.253], [-4.01, 8.019, 4.253], [0.0, 0.0, 4.253], [-0.051, 6.013, 5.664], [-3.979, 2.003, 5.664], [-4.044, 6.008, 5.68], [-3.954, 10.042, 5.668], [0.004, 2.003, 5.671], [2.006, 6.025, 6.986], [-1.983, 2.025, 7.096], [-6.047, 5.989, 7.122], [-1.932, 10.031, 7.12], [-2.064, 5.998, 7.125], [-6.001, 8.046, 8.447], [1.967, 7.995, 8.47], [-2.075, 8.055, 8.527], [-2.096, 3.972, 8.555], [-5.922, 4.027, 8.61], [-4.008, 11.26, 9.593], [0.037, 4.702, 9.635], [-0.055, 7.504, 9.787], [-4.148, 8.467, 9.986], [-4.03, 4.618, 10.3], [-6.268, 4.125, 11.242], [-2.633, 6.548, 11.372], [-0.388, 1.159, 11.427], [-0.283, 5.999, 11.5], [-1.598, 4.036, 11.616], [-3.256, 10.105, 11.708], [-5.572, 6.228, 12.199], [-4.408, 2.748, 12.275], [0.718, 8.061, 12.287], [1.648, 4.993, 12.367], [-4.082, 8.096, 12.479], [-2.067, 2.081, 12.665], [-1.916, 8.575, 13.436], [-6.76, 4.045, 13.556], [-0.016, 2.763, 13.665], [-0.884, 5.903, 13.663], [-5.938, 7.513, 14.424], [0.043, 9.478, 14.413], [-3.696, 6.549, 14.336], [-4.566, 9.565, 14.358], [2.35, 8.539, 14.397], [-2.681, 3.559, 14.436], [-2.0, 5.479, 15.652], [-3.946, 11.484, 15.585], [-6.56, 5.61, 15.713], [-0.648, 7.631, 15.734], [0.403, 4.638, 15.66], [-1.631, 10.652, 15.576], [-4.963, 7.84, 16.527], [-3.05, 1.766, 16.556], [-4.028, 4.762, 16.602], [1.985, 6.784, 16.533], [-2.434, 6.932, 17.524], [-0.422, 0.927, 17.458], [-3.433, 10.043, 17.474], [-1.42, 4.005, 17.483], [-6.094, 4.097, 17.538], [-0.074, 6.098, 17.54], [-4.094, 8.122, 18.691], [-2.082, 2.085, 18.681], [-5.469, 6.053, 18.707], [0.567, 8.027, 18.729], [1.6, 4.949, 18.72], [-4.435, 2.902, 18.712], [-0.022, 2.788, 19.637], [-2.033, 8.801, 19.659], [-7.027, 3.799, 19.655], [-1.034, 5.774, 19.645], [-3.643, 6.644, 20.583], [2.38, 8.66, 20.582], [-4.599, 9.562, 20.574], [-2.617, 3.525, 20.584], [-5.977, 7.473, 20.606], [0.038, 9.487, 20.613], [-1.982, 5.46, 21.754], [-3.973, 11.501, 21.761], [-6.621, 5.566, 21.852], [-0.624, 7.547, 21.772], [0.35, 4.593, 21.804], [-1.632, 10.645, 21.82], [-5.028, 7.835, 22.727], [-3.064, 1.728, 22.776], [-4.006, 4.782, 22.78], [1.963, 6.789, 22.698], [-2.458, 6.998, 23.615], [-0.433, 0.899, 23.676], [-3.507, 10.093, 23.684], [-1.435, 3.928, 23.618], [-6.067, 4.077, 23.703], [-0.112, 6.116, 23.632]]}}, {"contact_face": "(001)", "contact_strains_percent": [2.6, 2.6], "area_angstrom2": 80.4, "formula": "As40Co24Ga109", "electron_barrier_eV": 0.48, "hole_barrier_eV": 0.75, "interface_energy_J_per_m2": 1.0, "k_mesh": [4, 4, 1], "largest_force_eV_per_angstrom": 0.075, "relaxation_settled": true, "thickest_mixed_layer_angstrom": 0.0, "contact_atoms": 94, "contact_atoms_over_3.6_angstrom_from_the_semiconductors": 73, "structure_from_the_learned_potential": {"lattice_angstrom": [[4.01, 8.019, 0.0], [-8.019, 4.01, 0.0], [2.038, 1.999, 41.2]], "species": ["Ga", "Ga", "Ga", "Ga", "Ga", "Ga", "Ga", "Ga", "Ga", "Co", "Co", "Ga", "Ga", "Co", "Co", "Ga", "Ga", "Ga", "Ga", "Ga", "Ga", "Ga", "As", "As", "As", "As", "As", "Ga", "Ga", "Ga", "Ga", "Ga", "As", "As", "As", "As", "As", "Ga", "Ga", "Ga", "Ga", "Ga", "As", "As", "As", "As", "As", "Ga", "Ga", "Ga", "Ga", "Ga", "As", "As", "As", "As", "As", "Ga", "Ga", "Ga", "Ga", "Ga", "As", "As", "As", "As", "As", "Ga", "Ga", "Ga", "Ga", "Ga", "As", "As", "As", "As", "As", "Ga", "Ga", "Ga", "Ga", "Ga", "As", "As", "As", "As", "As", "Ga", "Ga", "Ga", "Ga", "Ga", "As", "As", "As", "As", "As", "Ga", "Ga", "Ga", "Ga", "Ga", "Ga", "Co", "Co", "Ga", "Ga", "Co", "Co", "Ga", "Ga", "Ga", "Ga", "Ga", "Ga", "Ga", "Ga", "Ga", "Co", "Co", "Co", "Ga", "Co", "Ga", "Ga", "Ga", "Ga", "Ga", "Ga", "Ga", "Ga", "Ga", "Ga", "Ga", "Ga", "Ga", "Ga", "Co", "Co", "Co", "Co", "Ga", "Ga", "Ga", "Ga", "Ga", "Ga", "Ga", "Ga", "Ga", "Ga", "Ga", "Ga", "Co", "Co", "Co", "Co", "Ga", "Ga", "Ga", "Ga", "Ga", "Ga", "Ga", "Ga", "Ga", "Ga", "Ga", "Ga", "Co", "Co", "Co", "Co"], "cartesian_positions_angstrom": [[-5.094, 10.021, -20.918], [-1.681, 2.377, -15.906], [-4.193, 3.684, -15.909], [-3.729, 8.486, -15.919], [1.876, 5.742, -15.71], [-0.278, 8.264, -15.741], [-7.68, 3.984, -15.715], [-6.383, 6.436, -15.516], [-1.537, 5.732, -15.509], [-5.778, 4.411, -14.378], [-2.178, 7.768, -14.376], [-1.984, 10.102, -14.328], [-3.998, 6.118, -14.24], [0.325, 6.541, -14.145], [-0.269, 1.804, -14.022], [2.044, 8.113, -13.946], [0.442, 4.207, -13.799], [-1.992, 3.206, -13.335], [-7.347, 4.003, -12.646], [-4.277, 3.976, -12.609], [-0.6, 8.082, -12.606], [-3.454, 8.068, -12.499], [0.047, 5.862, -11.618], [-0.011, 2.071, -11.496], [-3.997, 10.078, -11.306], [-4.008, 6.025, -11.222], [-0.052, 9.98, -11.208], [1.927, 6.044, -10.019], [-1.905, 5.954, -10.0], [-1.946, 1.936, -9.944], [-6.061, 6.089, -9.934], [-2.053, 10.027, -9.784], [-1.967, 3.97, -8.548], [1.986, 4.067, -8.531], [2.001, 7.986, -8.516], [-1.977, 7.953, -8.508], [-6.039, 4.067, -8.493], [-3.995, 4.024, -7.115], [-4.009, 8.0, -7.11], [0.003, 4.011, -7.084], [0.006, 8.023, -7.074], [3.999, 8.009, -7.072], [-4.007, 2.018, -5.682], [-4.009, 6.009, -5.678], [-4.006, 10.005, -5.679], [-0.004, 2.003, -5.67], [-0.0, 6.012, -5.667], [2.005, 6.015, -4.253], [-2.005, 2.005, -4.253], [-2.005, 6.015, -4.253], [-2.005, 10.024, -4.253], [-6.015, 6.015, -4.253], [2.005, 8.019, -2.835], [-2.005, 4.01, -2.835], [-2.005, 8.019, -2.835], [-6.015, 4.01, -2.835], [2.005, 4.01, -2.835], [-4.01, 8.019, -1.418], [4.01, 8.019, -1.418], [0.0, 4.01, -1.418], [0.0, 8.019, -1.418], [-4.01, 4.01, -1.418], [-4.01, 10.024, 0.0], [0.0, 2.005, 0.0], [0.0, 6.015, 0.0], [-4.01, 2.005, 0.0], [-4.01, 6.015, 0.0], [-2.005, 6.015, 1.418], [-2.005, 10.024, 1.418], [-6.015, 6.015, 1.418], [2.005, 6.015, 1.418], [-2.005, 2.005, 1.418], [-2.005, 8.019, 2.835], [-6.015, 4.01, 2.835], [2.005, 4.01, 2.835], [2.005, 8.019, 2.835], [-2.005, 4.01, 2.835], [0.0, 4.01, 4.253], [0.0, 8.019, 4.253], [-4.01, 4.01, 4.253], [-4.01, 8.019, 4.253], [0.0, 0.0, 4.253], [-0.056, 5.995, 5.664], [-3.97, 2.027, 5.685], [-4.051, 5.992, 5.686], [-3.955, 10.043, 5.665], [-0.001, 2.004, 5.695], [2.004, 6.018, 6.963], [-2.07, 5.91, 7.123], [-1.941, 10.129, 7.124], [-1.982, 2.101, 7.142], [-6.04, 5.926, 7.144], [-2.007, 8.018, 8.338], [2.037, 8.021, 8.414], [1.969, 4.015, 8.414], [-5.867, 4.036, 8.73], [-2.161, 3.987, 8.73], [0.034, 7.492, 9.625], [-4.047, 8.551, 9.625], [0.03, 4.617, 9.747], [-4.049, 11.423, 9.748], [-4.018, 4.014, 10.901], [-0.004, 2.013, 11.066], [-1.648, 3.758, 11.216], [-6.385, 4.271, 11.22], [-2.011, 8.025, 11.31], [1.999, 6.008, 11.453], [-0.33, 6.233, 11.485], [-3.687, 9.814, 11.485], [-2.365, 5.603, 12.625], [-1.665, 10.444, 12.642], [-5.609, 5.817, 12.789], [-2.411, 2.224, 12.805], [-4.158, 11.737, 12.805], [0.125, 4.313, 12.825], [0.386, 7.816, 12.989], [-4.397, 8.239, 12.999], [-4.021, 4.015, 14.373], [-3.79, 6.366, 14.408], [-0.228, 9.678, 14.421], [2.263, 8.432, 14.411], [0.002, 2.003, 14.39], [1.741, 3.602, 14.424], [-1.997, 8.013, 14.409], [1.992, 6.019, 14.445], [-2.377, 2.27, 15.906], [-4.406, 8.198, 15.923], [0.431, 7.85, 15.962], [-5.645, 5.754, 15.924], [3.871, 7.628, 15.949], [-2.225, 5.621, 16.015], [-1.774, 10.464, 16.032], [0.176, 4.42, 16.003], [-2.023, 7.995, 17.478], [0.034, 2.09, 17.493], [1.984, 5.859, 17.446], [-4.005, 4.055, 17.579], [-0.377, 6.29, 17.553], [-6.399, 4.284, 17.666], [-1.622, 3.816, 17.545], [-3.613, 9.77, 17.49], [3.241, 7.792, 18.504], [-2.202, 5.666, 19.062], [-1.685, 10.276, 18.957], [0.266, 4.464, 19.051], [0.441, 7.834, 19.166], [-5.557, 5.947, 19.18], [-2.359, 2.289, 19.181], [-4.296, 8.334, 19.241], [-1.913, 8.055, 20.746], [-0.052, 2.347, 20.768], [2.117, 6.118, 20.693], [-3.975, 4.058, 20.711], [2.394, 8.476, 20.679], [-3.682, 6.456, 20.727], [-0.148, 9.662, 20.703], [1.857, 3.778, 20.719], [-2.348, 2.276, 22.219], [-4.322, 8.308, 22.253], [0.504, 7.859, 22.236], [-5.595, 5.848, 22.167], [3.703, 7.714, 22.544], [-2.128, 5.69, 22.336], [-1.854, 10.532, 22.22], [0.337, 4.551, 22.358], [-1.92, 8.104, 23.864], [0.084, 2.09, 23.836], [2.082, 6.055, 23.977], [-3.958, 4.087, 23.792], [-0.279, 6.338, 23.884], [-6.333, 4.356, 23.9], [-1.554, 3.822, 23.827], [-3.573, 9.85, 23.897]]}, "structure_relaxed_in_r2scan": {"lattice_angstrom": [[4.01, 8.019, 0.0], [-8.019, 4.01, 0.0], [2.04, 2.023, 41.226]], "species": ["Ga", "Ga", "Ga", "Ga", "Ga", "Ga", "Ga", "Ga", "Ga", "Co", "Co", "Ga", "Ga", "Co", "Co", "Ga", "Ga", "Ga", "Ga", "Ga", "Ga", "Ga", "As", "As", "As", "As", "As", "Ga", "Ga", "Ga", "Ga", "Ga", "As", "As", "As", "As", "As", "Ga", "Ga", "Ga", "Ga", "Ga", "As", "As", "As", "As", "As", "Ga", "Ga", "Ga", "Ga", "Ga", "As", "As", "As", "As", "As", "Ga", "Ga", "Ga", "Ga", "Ga", "As", "As", "As", "As", "As", "Ga", "Ga", "Ga", "Ga", "Ga", "As", "As", "As", "As", "As", "Ga", "Ga", "Ga", "Ga", "Ga", "As", "As", "As", "As", "As", "Ga", "Ga", "Ga", "Ga", "Ga", "As", "As", "As", "As", "As", "Ga", "Ga", "Ga", "Ga", "Ga", "Ga", "Co", "Co", "Ga", "Ga", "Co", "Co", "Ga", "Ga", "Ga", "Ga", "Ga", "Ga", "Ga", "Ga", "Ga", "Co", "Co", "Co", "Ga", "Co", "Ga", "Ga", "Ga", "Ga", "Ga", "Ga", "Ga", "Ga", "Ga", "Ga", "Ga", "Ga", "Ga", "Ga", "Co", "Co", "Co", "Co", "Ga", "Ga", "Ga", "Ga", "Ga", "Ga", "Ga", "Ga", "Ga", "Ga", "Ga", "Ga", "Co", "Co", "Co", "Co", "Ga", "Ga", "Ga", "Ga", "Ga", "Ga", "Ga", "Ga", "Ga", "Ga", "Ga", "Ga", "Co", "Co", "Co", "Co"], "cartesian_positions_angstrom": [[-5.085, 10.039, -20.927], [-1.684, 2.353, -15.901], [-4.141, 3.611, -15.87], [-3.734, 8.495, -15.925], [1.91, 5.724, -15.668], [-0.28, 8.25, -15.734], [-7.683, 3.988, -15.706], [-6.383, 6.427, -15.502], [-1.528, 5.732, -15.504], [-5.756, 4.398, -14.387], [-2.201, 7.769, -14.378], [-1.982, 10.096, -14.361], [-4.005, 6.127, -14.294], [0.337, 6.527, -14.137], [-0.272, 1.804, -13.996], [2.039, 8.11, -13.913], [0.496, 4.198, -13.802], [-1.999, 3.249, -13.396], [-7.312, 4.045, -12.63], [-4.262, 4.014, -12.593], [-0.61, 8.056, -12.605], [-3.45, 8.051, -12.487], [0.032, 5.848, -11.584], [-0.007, 2.114, -11.47], [-4.008, 10.092, -11.321], [-4.01, 6.032, -11.172], [-0.059, 9.988, -11.217], [1.917, 6.057, -10.015], [-1.902, 5.964, -9.974], [-1.946, 1.943, -9.956], [-6.077, 6.093, -9.917], [-2.062, 10.03, -9.792], [-1.971, 3.972, -8.533], [1.983, 4.077, -8.515], [1.995, 7.998, -8.505], [-1.986, 7.964, -8.492], [-6.046, 4.068, -8.483], [-3.996, 4.026, -7.115], [-4.015, 8.002, -7.104], [-0.002, 4.015, -7.081], [0.003, 8.031, -7.074], [3.992, 8.01, -7.072], [-4.008, 2.023, -5.676], [-4.011, 6.012, -5.672], [-4.008, 10.009, -5.672], [-0.003, 2.006, -5.666], [-0.002, 6.019, -5.662], [2.005, 6.015, -4.253], [-2.005, 2.005, -4.253], [-2.005, 6.015, -4.253], [-2.005, 10.024, -4.253], [-6.015, 6.015, -4.253], [2.005, 8.019, -2.835], [-2.005, 4.01, -2.835], [-2.005, 8.019, -2.835], [-6.015, 4.01, -2.835], [2.005, 4.01, -2.835], [-4.01, 8.019, -1.418], [4.01, 8.019, -1.418], [0.0, 4.01, -1.418], [0.0, 8.019, -1.418], [-4.01, 4.01, -1.418], [-4.01, 10.024, 0.0], [0.0, 2.005, 0.0], [0.0, 6.015, 0.0], [-4.01, 2.005, 0.0], [-4.01, 6.015, 0.0], [-2.005, 6.015, 1.418], [-2.005, 10.024, 1.418], [-6.015, 6.015, 1.418], [2.005, 6.015, 1.418], [-2.005, 2.005, 1.418], [-2.005, 8.019, 2.835], [-6.015, 4.01, 2.835], [2.005, 4.01, 2.835], [2.005, 8.019, 2.835], [-2.005, 4.01, 2.835], [0.0, 4.01, 4.253], [0.0, 8.019, 4.253], [-4.01, 4.01, 4.253], [-4.01, 8.019, 4.253], [0.0, 0.0, 4.253], [-0.048, 5.998, 5.653], [-3.965, 2.026, 5.673], [-4.053, 5.994, 5.674], [-3.96, 10.042, 5.654], [0.001, 2.005, 5.685], [2.005, 6.018, 6.973], [-2.062, 5.909, 7.1], [-1.946, 10.135, 7.1], [-1.977, 2.109, 7.143], [-6.041, 5.918, 7.145], [-2.003, 8.023, 8.291], [2.045, 8.03, 8.424], [1.966, 4.007, 8.425], [-5.839, 4.016, 8.703], [-2.179, 4.01, 8.7], [0.011, 7.481, 9.599], [-4.019, 8.57, 9.594], [0.003, 4.642, 9.741], [-4.013, 11.402, 9.738], [-4.01, 4.011, 10.919], [0.001, 2.011, 11.061], [-1.656, 3.76, 11.195], [-6.365, 4.26, 11.207], [-2.015, 8.012, 11.378], [2.003, 6.007, 11.493], [-0.331, 6.265, 11.481], [-3.678, 9.786, 11.48], [-2.355, 5.596, 12.628], [-1.656, 10.435, 12.628], [-5.611, 5.838, 12.754], [-2.41, 2.204, 12.768], [-4.147, 11.732, 12.777], [0.117, 4.318, 12.798], [0.417, 7.831, 12.985], [-4.417, 8.234, 12.999], [-4.019, 4.009, 14.336], [-3.779, 6.36, 14.402], [-0.234, 9.681, 14.416], [2.281, 8.425, 14.404], [0.001, 2.005, 14.365], [1.732, 3.609, 14.392], [-1.988, 8.007, 14.402], [1.991, 6.024, 14.463], [-2.379, 2.274, 15.896], [-4.428, 8.155, 15.94], [0.453, 7.882, 15.987], [-5.653, 5.721, 15.88], [3.904, 7.624, 15.925], [-2.207, 5.603, 15.992], [-1.778, 10.468, 16.019], [0.156, 4.433, 15.963], [-2.04, 7.981, 17.486], [0.058, 2.1, 17.471], [1.991, 5.821, 17.471], [-3.996, 4.065, 17.594], [-0.367, 6.294, 17.551], [-6.383, 4.293, 17.693], [-1.616, 3.809, 17.549], [-3.622, 9.75, 17.483], [3.254, 7.786, 18.508], [-2.176, 5.664, 19.081], [-1.705, 10.27, 18.96], [0.248, 4.461, 19.077], [0.452, 7.851, 19.153], [-5.551, 5.969, 19.185], [-2.359, 2.264, 19.161], [-4.287, 8.336, 19.26], [-1.885, 8.031, 20.744], [-0.092, 2.392, 20.808], [2.095, 6.118, 20.696], [-3.934, 4.065, 20.699], [2.389, 8.467, 20.694], [-3.662, 6.456, 20.746], [-0.158, 9.673, 20.713], [1.855, 3.79, 20.734], [-2.364, 2.253, 22.264], [-4.333, 8.286, 22.286], [0.521, 7.871, 22.273], [-5.612, 5.829, 22.152], [3.694, 7.723, 22.582], [-2.098, 5.693, 22.346], [-1.88, 10.554, 22.218], [0.343, 4.567, 22.384], [-1.917, 8.106, 23.903], [0.109, 2.111, 23.875], [2.085, 6.067, 24.025], [-3.954, 4.119, 23.803], [-0.274, 6.356, 23.912], [-6.33, 4.372, 23.933], [-1.561, 3.811, 23.836], [-3.575, 9.838, 23.912]]}}], "notes_on_the_results": {"notes": ["the calculated gap is 0.2 to 0.4 eV narrower than the measured one"]}, "run_times": ["structure search with the learned potential PET-MAD, 2 runs (167 to 173 atoms): 773 to 949 s each on 16 vCPUs (AMD EPYC).", "r²SCAN relaxation in our DFT code, 2 runs (167 to 173 atoms): 321 to 402 s each on 16 vCPUs (AMD EPYC).", "r²SCAN single point in our DFT code (167 atoms): 502 s on 60 vCPUs (AMD EPYC).", "r²SCAN single point in our DFT code (173 atoms): 320 s on 60 vCPUs (AMD EPYC)."]}